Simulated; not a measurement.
{"formula": "Ba2PdAs2", "space_group": "C2/m", "property": "surface energy and work function", "of": {"face": "(1 0 0)", "termination": "Ba, with As at 0.48 Å beneath it as cut"}, "method": {"name": "r²SCAN+rVV10 on a slab", "program": "dft", "known_error": "In our r²SCAN tests, work functions were 0.2 eV too low on average and up to 0.7 (37 faces of 16 crystals), and five elements' mean surface energies within 21% of measurement; compounds' are untested."}, "notes": ["The surface stress is rough: in our test on one face of a metal, it went from 0.8 to 1.9 N/m with the mesh and the thickness.", "The cut breaks 16.0 Ba–As (3.34 to 3.42 Å) bonds per nm², for the two new faces together.", "The slab is bare and stoichiometric. A learned potential (PET-OMat) chose its cut and starting positions, from which r²SCAN+rVV10 relaxed it, with its middle held. A reconstruction may have been missed, and no other thickness was tried."], "caution": "Some of these results are doubtful; see the notes after them.", "values": {"surface_energy_J_per_m2": 0.95, "work_function_eV": 2.51, "tensile_surface_stress_averaged_over_directions_N_per_m": -1.1, "outer_atoms_move_out_from_slab_middle_A": {"Ba": -0.18}}, "structure": {"cell": {"a": 12.062, "b": 4.306, "c": 11.644, "beta": 109.15}, "sites": [["Ba", "4i", 0.0838, 0, 0.4012], ["Ba", "4i", 0.3031, 0, 0.8611], ["Pd", "4i", 0.4274, 0, 0.1818], ["As", "4i", 0.0395, 0, 0.9119], ["As", "4i", 0.3453, 0, 0.3532]], "relaxed_in": "r²SCAN+rVV10", "starting_structure": "a calculated one from the Alexandria database", "slab": {"atoms": 30, "thickness_A": 17.1, "surface_cell": {"a": 4.31, "b": 11.64, "gamma": 90.0}}}, "ground_state": {"method": "r²SCAN+rVV10", "program": "dft", "energy_above_hull_meV_per_atom": 32, "magnetic_order": "none"}, "notes_on_the_results": {"notes": ["Relaxing forms new As–As bonds of 2.59 Å.", "It moves As atoms by up to 1.3 Å, so the values are of a face that has rearranged, and may no longer end as it was cut.", "Another cut of this face gives 0.87 J/m²."]}, "run_times": {"this_property": ["The learned potential PET-OMat, first guess at the structure, which DFT may not use (10 atoms): 6 s on 4 vCPUs (AMD EPYC).", "The learned potential PET-OMat, screening and relaxations of candidate slabs, 3 runs (at most 112 atoms): from 48 s (1 face) to 3.4 min (14 faces) on 16 vCPUs (AMD EPYC), summing to 5.3 min.", "r²SCAN+rVV10 relaxation in a fixed cell, 4 runs (cell with vacuum): from 19 s (10 atoms, 81 k-points, 5 steps) to 4.2 min (30 atoms, 36 k-points, 5 steps) on 16 vCPUs (Intel Xeon), summing to 9.3 min.", "r²SCAN+rVV10 single point, 7 runs: from 26 s (10 atoms, 169 k-points, cell with vacuum) to 2.4 min (30 atoms, 65 k-points, cell with vacuum) on 16 vCPUs (Intel Xeon), summing to 10 min.", "Together these used 6.7 vCPU-hours.", "These runs were for 4 cuts of its faces together."]}}